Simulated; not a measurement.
{"formula": "CsKHfSe3", "space_group": "C2/c", "property": "electric field gradients and quadrupole couplings", "method": {"name": "r²SCAN+rVV10", "program": "dft", "known_error": "In our tests on 74 crystals, 83 quadrupole couplings of various elements lay typically 10% from the measured ones, and within 25% four times in five, though small ones can be far off."}, "notes": ["The gradients are for atoms at rest. Vzz is the tensor's principal value of largest size. A coupling is the size of eQVzz/h, for the isotope's tabulated quadrupole moment Q (Stone, IAEA, INDC(NDS)-0833, 2021). A site's number counts its element's sites in the structure's order.", "Spin–orbit coupling is left out, which can move the gradients at and beside Hf. In our tests it moved some heavy elements' by next to nothing, and Bi's in Bi₂Se₃ by over half.", "The remaining notes are on the crystal's structure and ground state.", "The gap in r²SCAN+rVV10 is typically 20 to 30% too narrow, by our tests."], "caution": "Some of these results are doubtful; see the notes after them.", "values": {"sites": {"Cs": {"Vzz_1e21_V_per_m2": -4.96, "asymmetry": 0.23, "isotope": "133Cs", "quadrupole_coupling_size_MHz": 0.411, "highest_NQR_line_MHz": 0.088}, "K": {"Vzz_1e21_V_per_m2": 1.16, "asymmetry": 0.83, "Vzz_axis": "at 90° to its shortest bond (to Se)", "isotope": "39K", "quadrupole_coupling_size_MHz": 1.69, "highest_NQR_line_MHz": 0.94}, "Hf": {"Vzz_1e21_V_per_m2": -9.42, "asymmetry": 0.46, "isotope": "177Hf", "quadrupole_coupling_size_MHz": 767, "highest_NQR_line_MHz": 161}, "Se1": {"Vzz_1e21_V_per_m2": 5.68, "asymmetry": 0.32}, "Se2": {"Vzz_1e21_V_per_m2": -2.59, "asymmetry": 0.79}}}, "structure": {"cell": {"a": 7.632, "b": 15.467, "c": 7.136, "beta": 104.04}, "sites": [["Cs", "4e", 0, 0.2541, 0.25], ["K", "4e", 0, 0.5911, 0.25], ["Hf", "4e", 0, 0.9532, 0.25], ["Se", "4e", 0, 0.7927, 0.25], ["Se", "8f", 0.2215, 0.0435, 0.5063]], "relaxed_in": "r²SCAN+rVV10", "starting_structure": "a calculated one from the Alexandria database"}, "ground_state": {"method": "r²SCAN+rVV10", "program": "dft", "energy_above_hull_meV_per_atom": 24, "magnetic_order": "none"}, "notes_on_the_results": {"notes": ["Where the asymmetry is near 1, Vzz's sign and axis say little."]}, "run_times": {"this_property": ["r²SCAN+rVV10 single point with electric field gradients (12 atoms, 96 k-points): 17 s on 16 vCPUs (Intel Xeon)."]}}